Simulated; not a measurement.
{"formula": "C11H8N4", "space_group": "P2_1/m", "property": "relaxed structure and formation energy", "method": {"name": "r²SCAN+rVV10", "program": "dft", "known_error": "On molecular and organic crystals with hydrogen in our tests, none with a Hubbard U, it put 14 formation energies 0.1 eV per atom below their measured enthalpies, and made volumes 5% too small, on average. Its competing phases and elements may have used any of our builds. Put on one zero, their energies agreed within 0.13 meV per atom in nine of ten, but about one magnetic run in fifty ended in another state."}, "notes": ["The hull is built from a list of measured and predicted phases of these elements, in the same method. Most of those were relaxed by a learned potential and then loosely by DFT, which in a few left the potential's cell as it was.", "The formation energy leaves out zero-point energy, which matters with so much hydrogen.", "The cohesive energy is relative to free atoms, and not to free molecules.", "An organic compound can lie far above the hull and still keep, since its bonds change only over high barriers.", "The groups are judged by their atoms' distances, and leave out bonds to metals.", "A label such as C1 counts that element's sites, in the structure's order.", "The formation energy is relative to graphite, H₂ molecules and N₂ molecules.", "Our list of phases has no other structure of this formula, so none was compared."], "caution": "Some of these results are doubtful; see the notes after them.", "structure": {"cell": {"a": 3.788, "b": 13.037, "c": 9.004, "beta": 99.17}, "sites": [["C", "2e", 0.1151, 0.25, 0.1266], ["C", "4f", 0.0248, 0.6544, 0.9675], ["C", "4f", 0.2298, 0.6981, 0.1085], ["C", "4f", 0.3776, 0.1983, 0.6416], ["C", "4f", 0.4124, 0.5203, 0.6759], ["C", "4f", 0.4226, 0.6417, 0.2335], ["H", "2e", 0.406, 0.25, 0.1518], ["H", "2e", 1.0208, 0.25, 0.2349], ["H", "4f", 0.1877, 0.1032, 0.0087], ["H", "4f", 0.1969, 0.606, 0.9101], ["H", "4f", 0.2242, 0.1554, 0.5501], ["N", "4f", 0.2671, 0.586, 0.6018], ["N", "4f", 0.4118, 0.5413, 0.2238]], "relaxed_in": "r²SCAN+rVV10", "before_relaxation": {"source": "a measured one from the Crystallography Open Database", "space_group": "P2_1/m", "cell": {"a": 4.038, "b": 12.84, "c": 9.355, "beta": 99.91}, "sites": [["C", "2e", 0.0579, 0.25, 0.1172], ["C", "4f", 0.0579, 0.6533, 0.975], ["C", "4f", 0.259, 0.6975, 0.1111], ["C", "4f", 0.3625, 0.1978, 0.6486], ["C", "4f", 0.3988, 0.523, 0.6741], ["C", "4f", 0.4443, 0.6395, 0.2319], ["H", "2e", 0.297, 0.25, 0.147], ["H", "2e", 0.967, 0.25, 0.208], ["H", "4f", 0.138, 0.109, 0.005], ["H", "4f", 0.202, 0.604, 0.929], ["H", "4f", 0.246, 0.158, 0.571], ["N", "4f", 0.2648, 0.5851, 0.5979], ["N", "4f", 0.4286, 0.538, 0.2224]]}}, "values": {"formation_energy_eV_per_atom": 0.134, "energy_above_hull_meV_per_atom": 311, "cohesive_energy_eV_per_atom": 5.2, "band_gap_eV": 1.14, "gap_is_direct": false, "least_direct_gap_eV": 1.42, "density_g_per_cm3": 1.48, "volume_Å3_per_atom": 9.54, "magnetic_order": "none", "covalent_groups_of_non_metals_per_formula_unit": {"C11H8N4": 1}, "dimensions_of_bonding": 0, "is_polar": false, "nearest_neighbours_Å": {"C–H": 1.08, "C–N": 1.17, "C–C": 1.35}, "neighbours": {"C1 and C2": "2 H at 1.09 Å (105 to 106° apart) and 2 C at 1.49 to 1.55 Å (C–C–C 104 to 107°)", "C3": "3 C (1 at 1.35, 1 at 1.44 and 1 at 1.49 Å)", "C4": "1 H at 1.08 Å and 2 C at 1.35 and 1.45 Å (C–C–C 121°)", "C5": "2 N at 1.17 and 1.31 Å (170° apart)", "C6": "1 N at 1.31 Å and 2 C at 1.44 and 1.45 Å", "H1, H2, H3, H4 and H5": "1 C at 1.08 to 1.09 Å", "N1": "1 C at 1.17 Å", "N2": "2 C at 1.31 Å (124° apart)"}, "lowest_mixture_of_other_formulas": [{"formula": "C", "share_of_atoms": 0.435}, {"formula": "NH3", "space_group": "P2_13", "share_of_atoms": 0.348, "formation_energy_eV_per_atom": -0.365, "structure_is_from": "the Materials Project"}, {"formula": "C3H6N6", "space_group": "P2_1/c", "share_of_atoms": 0.217, "formation_energy_eV_per_atom": -0.23}], "energy_above_that_mixture_meV_per_atom": 311}, "measured": ["Measured at 293 K: a = 4.038 Å, b = 12.840 Å, c = 9.355 Å and β = 99.91° (Tillmanns et al., Acta Crystallographica C, 1994; COD 2009731). The relaxed volume is 8.1% smaller. In the measured cell, the relaxed fractional coordinates put every atom but H within 0.24 Å of its measured place, and every H within 0.44 Å. A measured place of H is often rough, above all where it was found with X-rays, which hardly see H and put it too near the atom that it is bonded to.", "Measured: volume 10.39 Å³/atom (293 K, diffraction)."], "notes_on_the_results": {"notes": ["DFT reaches this structure both by itself and after a learned potential has taken the relaxation's first steps. No distortion of lower symmetry was looked for, except any that an order of spins or orbitals brings, so the crystal may be unstable against one.", "Its volume ends 8% smaller and its cell's a ends 6% shorter than in the measured structure from which it began. The calculation leaves out thermal and zero-point expansion.", "The strongest bonds, judged by their lengths, form separate C₁₁H₈N₄ groups, and the shortest contact between those is H–N at 2.31 Å. Between atoms other than H it is C–N at 3.11 Å.", "No moments survive from a start with parallel spins.", "The band gap is indirect, from a point near k = (0.15, 0, −0.35) to the zone-boundary point k = (0.5, 0, 0). The least direct gap lies at a point near k = (0.44, 0, −0.15). Here k is in the reciprocal axes of the conventional cell.", "In our tests on crystals of molecules, so narrow a gap in r²SCAN+rVV10 was typically 25 to 40% narrower than HSE06's, which may itself be too narrow."]}, "run_times": {"relaxation_and_ground_state": ["The learned potential PET-MAD, first guess at the structure, which DFT may not use (46 atoms): 22 s on 4 vCPUs (Intel Xeon).", "r²SCAN+rVV10 single point, 2 runs (46 atoms, spin-polarised): 10 s (20 k-points) and 13 s (24 k-points) on 16 vCPUs (AMD EPYC).", "r²SCAN+rVV10 relaxation, 5 runs (46 atoms): from 9 s (20 k-points, 2 steps) to 47 s (24 k-points, 23 steps) on 16 vCPUs (AMD EPYC), summing to 1.7 min.", "r²SCAN+rVV10 single point with band energies, 3 runs (46 atoms, 20 k-points): from 6 s (bands at 36 k-points) to 14 s (bands at 80 k-points) on 16 vCPUs (AMD EPYC), summing to 29 s.", "Together these used 42 vCPU-minutes."]}}